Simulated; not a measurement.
{"formula": "MgO", "crystal": "MgO", "space_group": "Fm-3m", "property": "how much a point defect lowers the lattice thermal conductivity", "of": {"defect": "Cu on Mg's site", "site": "4a (0, 0, 0)", "charge": 0, "unpaired_electrons": 1, "guest's_distance_from_that_site_in_r²SCAN_Å": 0.0, "masses_amu": {"Cu": 63.5, "Mg": 24.3}, "1e20_per_cm3_as_percent_of_the_atoms": 0.092}, "series": ["Defects on Mg's site in MgO, at a charge of 0, as scatterers of heat", "Cu on Mg's site in MgO, at each charge, as a scatterer of heat", "Cu on Mg's site in different crystals, at a charge of 0, as a scatterer of heat"], "method": {"programs": "VASP 6.6.1 for the forces, phono3py 4.13 for three-phonon scattering and the Boltzmann equation, FourPhonon 1.3 for four-phonon scattering, and our own scripts for the sum over the three lowest branches, isotope scattering (by Tamura's formula), relaxations, force constants and T-matrix", "steps": ["The defect's spin and starting structure were taken from a separate search of ours in VASP, among several structures. By that search's energies in r²SCAN, set against HSE06's band edges, this is its stable charge for Fermi levels from 1.92 to 3.86 eV above the valence-band top, in a gap of 6.54 eV.", "It was relaxed in r²SCAN in supercells of 64 and 216 sites, and from r²SCAN's structure in HSE06 and in PBEsol in 64, each at that method's own lattice constants, with its spin held. Since one k-point can distort a defect in the small supercell, r²SCAN relaxed it there with 4 symmetric ones, and the force that one alone then leaves was taken out of the other two methods' relaxations. Its distances and stretching constants are given for the large supercell in r²SCAN, and for the small one in the other two. ", "In each of those, force constants were calculated for the guest and its first neighbours, and for any far-moved or spin-bearing atoms and their neighbours, by moves of ±0.02 Å, with symmetry used for equivalent atoms. In r²SCAN's small supercell that was done for the nearest 19 atoms, out to about the second neighbours, and every method takes the outer ones' part from there. HSE06 and PBEsol take the change from the small supercell to the large one from r²SCAN. Further out, to about 8 Å, the change in the force constants comes from the defect's strain and the pure crystal's third-order constants.", "Each phonon's rate of scattering is the T-matrix's, which holds to all orders for one defect in an endless crystal (after Mingo and others, 2010). It's averaged over the defect's orientations, multiplied by the concentration, and added to the phonon's other rates. A rate that is given for a frequency is a weighted mean over the phonons within about 12% of it, each scaled to it as the fourth power (or within about 20% and as the square, for the pure crystal's). So near a sharp resonance it can be far from the rate at that very frequency. Mass and bonds interfere, so their separate parts don't add up to the whole. A resonance here is a frequency at which one scattering channel's phase shift rises through an odd multiple of π/2, where that channel scatters as strongly as it can. It may be sharp or very broad, and is counted only if the shift goes on by at least 0.1π before it falls back. The shifts are found with the crystal's spectrum smoothed over about 0.2% of its highest frequency, so a resonance that needs a sharper feature of that spectrum, such as a flat band's edge, isn't counted. In 200 tests on coarser grids of frequencies and wavevectors, 96% gave the same result within 3%. In the others the lowest resonance moved by up to 60%, or was found on only one grid.", "The pure crystal was relaxed in each method, at 0 K and with no thermal expansion. HSE06's was relaxed in r²SCAN with the hybrid's change in the forces and stress added, as found in a supercell of 64 atoms.", "Its harmonic force constants come from moving each atom by ±0.02 Å, in r²SCAN in a supercell of 216 atoms. HSE06's and PBEsol's are those, plus the method's own difference from r²SCAN in 64 atoms. Each supercell has one k-point, away from Γ, and a cutoff of 420 eV. The dipoles' long-range part has VASP's Born charges in PBEsol, and the electronic permittivity in r²SCAN from our DFT code. It's multiplied by 1.01 in HSE06 and 0.92 in PBEsol, as fitted to their distant force constants.", "Its third- and fourth-order constants were fitted to the forces in small, randomly shaken supercells, in r²SCAN and in PBEsol. HSE06 has no fit of its own. It takes r²SCAN's, with the third order multiplied by 0.98, the ratio of the two methods' cubic forces in one shaken supercell.", "The conductivity is the lattice's alone, with three-phonon, four-phonon and natural isotope scattering, and is a mean over directions unless one is named. Relaxation times were summed over a mesh of 29,791 wavevectors, except in the three lowest branches, which our own script summed over 6,000 distinct ones that crowd towards Γ. There the three- and four-phonon rates are interpolated, with the three-phonon ones near Γ calculated on meshes two and four times as fine. For longer waves than were calculated, both are taken to fall as the square of the frequency. What the full solution of the Boltzmann equation adds to the relaxation times' result was taken from a mesh of 9,261 wavevectors, and the tunnelling between branches was added."], "known_error": "This method missed our pass mark against measurements at 300 K. For 11 impurities that give few free carriers, r²SCAN's added thermal resistivity is typically off by a factor of 1.6, either way, where the mark was 1.5. The worst three are off by 2.5 to 3, and the conductivity itself typically by 22%. Of 21 pairs of their samples that differ clearly, 15 are in the right order. A twelfth impurity gave no result. No oxide is in that check. The change in the force constants is cut off beyond the nearest atoms, in every method alike. Against r²SCAN's own forces for a frozen sound wave, on ten dopants, that put the bonds' part of the scattering off by about 10% in the middle of the acoustic band, and by a typical factor of 1.5 (2.7 at worst) at the lowest frequencies tested, either way. Against published calculations of 12 defects, r²SCAN's added resistivity is within 40% for nine. For three shallow dopants it's about two to four times smaller than theirs, which we haven't explained."}, "results": {"r²SCAN": {"mean_conductivity_at_300_K_W_per_m_K": {"pure": 50.4, "1e17 per cm³": 50.3, "1e18 per cm³": 50.2, "1e19 per cm³": 48.6, "1e20 per cm³": 39.6, "1e21 per cm³": 19.5}, "defects_per_cm3_that_lower_it_by": {"a tenth": 3.5e+19, "half": 5.4e+20}, "with_1e20_defects_per_cm3": {"fall_at_300_K_percent": 21, "added_thermal_resistivity_at_300_K_m_K_per_kW": 5.4, "conductivity_at_300_K_with_part_of_the_scattering_W_per_m_K": {"the change of mass alone": 42.8, "the change of the bonds alone": 45.3}, "other_conductivities_W_per_m_K": {"at 200 K": {"pure": 81.8, "with_defects": 55.6}, "at 400 K": {"pure": 36.0, "with_defects": 30.3}, "at 600 K": {"pure": 22.3, "with_defects": 19.9}, "with boundaries that limit free paths to 20 nm, at 300 K": {"pure": 19.7, "with_defects": 17.4}, "with boundaries that limit free paths to 100 nm, at 300 K": {"pure": 32.9, "with_defects": 26.7}, "with boundaries that limit free paths to 1000 nm, at 300 K": {"pure": 44.2, "with_defects": 34.4}}, "below_which_half_of_the_heat_is_carried_by_relaxation_times_at_300_K": {"frequency_THz": {"pure": 6.9}, "free_path_nm": {"pure": 33}}, "mean_scattering_rates_of_phonons_at_300_K_per_ns": {"2 THz": {"by_the_defects": 5.0, "by_their_mass_alone": 0.28, "by_their_bonds_alone": 4.7, "in_the_pure_crystal": 55}, "3 THz": {"by_the_defects": 34, "by_their_mass_alone": 2.0, "by_their_bonds_alone": 31, "in_the_pure_crystal": 140}, "4 THz": {"by_the_defects": 110, "by_their_mass_alone": 12, "by_their_bonds_alone": 91, "in_the_pure_crystal": 300}, "6 THz": {"by_the_defects": 220, "by_their_mass_alone": 170, "by_their_bonds_alone": 67, "in_the_pure_crystal": 330}, "8 THz": {"by_the_defects": 60, "by_their_mass_alone": 38, "by_their_bonds_alone": 35, "in_the_pure_crystal": 370}, "12 THz": {"by_the_defects": 58, "by_their_mass_alone": 18, "by_their_bonds_alone": 50, "in_the_pure_crystal": 540}}}, "lowest_resonance": {"frequency_THz": 5.5}, "the_guest's_neighbours": [{"to": "2 O", "stretching_constant_eV_per_Å2": 3.3}, {"to": "4 O", "distance_Å": 2.16, "stretching_constant_eV_per_Å2": 1.5}], "Mg's_neighbours_in_the_pure_crystal": [{"to": "6 O", "distance_Å": 2.1, "stretching_constant_eV_per_Å2": 1.4}], "principal_stiffnesses_against_moving_that_atom_alone_eV_per_Å2": {"Cu": [10.0, 10.0, 13.4], "Mg in the pure crystal": [12.3, 12.3, 12.3]}}, "HSE06": {"mean_conductivity_at_300_K_W_per_m_K": {"pure": 51.2, "1e17 per cm³": 51.2, "1e18 per cm³": 51.0, "1e19 per cm³": 49.0, "1e20 per cm³": 38.3, "1e21 per cm³": 17.1}, "defects_per_cm3_that_lower_it_by": {"a tenth": 2.7e+19, "half": 4e+20}, "with_1e20_defects_per_cm3": {"fall_at_300_K_percent": 25, "added_thermal_resistivity_at_300_K_m_K_per_kW": 6.6, "conductivity_at_300_K_with_part_of_the_scattering_W_per_m_K": {"the change of mass alone": 43.6, "the change of the bonds alone": 44.2}, "other_conductivities_W_per_m_K": {"at 200 K": {"pure": 83.3, "with_defects": 51.2}, "at 400 K": {"pure": 36.7, "with_defects": 29.7}, "at 600 K": {"pure": 22.6, "with_defects": 19.7}, "with boundaries that limit free paths to 20 nm, at 300 K": {"pure": 19.8, "with_defects": 17.4}, "with boundaries that limit free paths to 100 nm, at 300 K": {"pure": 33.2, "with_defects": 26.5}, "with boundaries that limit free paths to 1000 nm, at 300 K": {"pure": 44.8, "with_defects": 33.4}}, "below_which_half_of_the_heat_is_carried_by_relaxation_times_at_300_K": {"frequency_THz": {"pure": 6.8}, "free_path_nm": {"pure": 34}}, "mean_scattering_rates_of_phonons_at_300_K_per_ns": {"2 THz": {"by_the_defects": 42, "by_their_mass_alone": 0.29, "by_their_bonds_alone": 41, "in_the_pure_crystal": 53}, "3 THz": {"by_the_defects": 290, "by_their_mass_alone": 2.1, "by_their_bonds_alone": 290, "in_the_pure_crystal": 130}, "4 THz": {"by_the_defects": 170, "by_their_mass_alone": 12, "by_their_bonds_alone": 150, "in_the_pure_crystal": 290}, "6 THz": {"by_the_defects": 210, "by_their_mass_alone": 170, "by_their_bonds_alone": 55, "in_the_pure_crystal": 330}, "8 THz": {"by_the_defects": 59, "by_their_mass_alone": 37, "by_their_bonds_alone": 31, "in_the_pure_crystal": 370}, "12 THz": {"by_the_defects": 59, "by_their_mass_alone": 18, "by_their_bonds_alone": 49, "in_the_pure_crystal": 540}}}, "lowest_resonance": {"frequency_THz": 3.2}, "the_guest's_neighbours": [{"to": "1 O", "distance_Å": 2.02, "stretching_constant_eV_per_Å2": 3.2}, {"to": "1 O"}, {"to": "4 O", "distance_Å": 2.15, "stretching_constant_eV_per_Å2": 1.4}], "Mg's_neighbours_in_the_pure_crystal": [{"to": "6 O", "distance_Å": 2.1, "stretching_constant_eV_per_Å2": 1.3}], "principal_stiffnesses_against_moving_that_atom_alone_eV_per_Å2": {"Cu": [10.4, 10.4, 13.9], "Mg in the pure crystal": [12.3, 12.3, 12.3]}}, "PBEsol": {"no_result": "Relaxed in PBEsol, in the small supercell, its highest filled level lies only 0.05 eV below the lowest empty one of that spin. Its vibrations would then mix those levels, which force constants don't describe."}}, "structure": {"host": {"cell_in_Å": {"r²SCAN": {"a": 4.193}, "HSE06": {"a": 4.197}, "PBEsol": {"a": 4.208}}, "sites_in_r²SCAN": [["Mg", "4a", 0.0, 0.0, 0.0], ["O", "4b", 0.5, 0.5, 0.5]], "starting_structure": "a measured one from the Crystallography Open Database"}, "the_guest's_place_in_r²SCAN_as_fractions_of_the_cell": [0.0, 0.0, 0.0], "nearby_atoms_in_r²SCAN_in_Å_from_the_guest_with_x_along_a_and_y_in_the_plane_of_a_and_b": [["Cu", 0.0, 0.0, 0.0], ["O", 0.0, 0.0, 2.04], ["O", 0.0, 0.0, -2.04], ["O", 0.0, 2.16, 0.0], ["O", -2.16, 0.0, 0.0], ["O", 2.16, 0.0, 0.0], ["O", 0.0, -2.16, 0.0], ["Mg", 2.09, 2.09, 0.0], ["Mg", -2.09, -2.09, 0.0], ["Mg", -2.11, 0.0, -2.08], ["Mg", 0.0, 2.11, -2.08], ["Mg", 2.11, 0.0, 2.07], ["Mg", 0.0, -2.11, 2.07], ["Mg", 2.09, -2.09, 0.0], ["Mg", 0.0, -2.11, -2.08], ["Mg", 2.11, 0.0, -2.08], ["Mg", -2.09, 2.09, 0.0], ["Mg", -2.11, 0.0, 2.07], ["Mg", 0.0, 2.11, 2.07]]}, "notes": {"on all the methods": ["These values are for this defect alone, spread at random, with no clusters or precipitates. The higher concentrations may be far more than the crystal can dissolve.", "Scattering by the defect's spin, or by its hopping between equivalent distortions, is left out.", "In r²SCAN the defect has less symmetry in the small supercell than in the large one. So where HSE06 and PBEsol split neighbours or stiffnesses that are alike in r²SCAN, that's probably their small supercell's doing.", "Spin–orbit coupling is left out.", "In r²SCAN, the added resistivity at 1e20 per cm³ changes by 0.72% without the finest mesh of wavevectors, by relaxation times, and by 0.24% if the second neighbours' own force constants come from the strain alone.", "In the small supercell, one k-point leaves a force of up to 0.14 eV/Å in r²SCAN on the structure that was relaxed with several. So the defect feels its periodic images strongly there, and the other methods' differences from r²SCAN are less sure.", "The pure crystal's own force constants and scattering rates were calculated once beforehand, in 138 core-hours, which the runs below leave out."]}, "run_times": ["r²SCAN relaxation in VASP, 4 runs (64 to 216 atoms): 613 to 3,355 s each on 32 vCPUs (AMD EPYC, Intel Xeon).", "r²SCAN relaxation in VASP (64 atoms): 364 s on 16 vCPUs (AMD EPYC).", "r²SCAN force constants in VASP (64 atoms): 2,238 s on 16 vCPUs (AMD EPYC).", "the change in the force constants, and the supercell's stability, 3 runs: 1 to 3 s each on 4 vCPUs (AMD EPYC).", "r²SCAN force constants in VASP, 3 runs (216 atoms): 1,775 to 2,909 s each on 32 vCPUs (AMD EPYC, Intel Xeon).", "the T-matrix, and the Boltzmann equation in phono3py, 2 runs: 296 to 333 s each on 16 vCPUs (Intel Xeon).", "the scattering's phase shifts, for any resonances, 2 runs: 65 to 71 s each on 16 vCPUs (Intel Xeon).", "HSE06 relaxation in VASP (64 atoms): 465 s on 16 vCPUs (AMD EPYC).", "HSE06 single point, with the orbitals' phases, in VASP (64 atoms): 205 s on 16 vCPUs (Intel Xeon).", "HSE06 force constants in VASP, 2 runs (64 atoms): 903 to 3,218 s each on 16 vCPUs (AMD EPYC, Intel Xeon).", "PBEsol relaxation in VASP (64 atoms): 217 s on 16 vCPUs (AMD EPYC)."]}